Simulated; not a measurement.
{"film": "NiSi", "face": "NiSi(010)", "precursor": "NiCl2", "co_reactants": ["Si2Cl6", "H2"], "about": "A calculated cycle of thermal atomic layer deposition (ALD), in growth on one face of the film itself, so it says nothing of nucleation on another material. Its values are calculated, and use a measurement only where they say so. The precursor and the process may never have been tried, and volatility wasn't calculated. * marks an adsorbed species, (g) a gas and (s) a solid. Formulas show which atoms are joined, and no multiple bonds.", "caveat": "In rev-vdW-DF2's tests of this slab with Cl, CO and an adatom, a finer k-mesh than the energies' moved an energy of adsorption by up to 0.01 eV (0.9%), a wider cell (where the site was the same) by 0.05 eV (3.9%), and more held layers by 0.03 eV (2.3%), where the percentages are of those energies' mean size. Large adsorbates in the wide cell also shift the top atoms sideways, by up to 0.5 Å, which those tests don't cover. ", "series": ["Thermal ALD on NiSi(010) with Si2Cl6 and then H2, in which the metal's precursor changes", "Thermal ALD on NiSi(010) from NiCl2, in which the co-reactant changes", "Thermal ALD from NiCl2 and Si2Cl6 and then H2, in which the film or its face changes"], "conditions": "NiCl2 at 10 Pa for 2 s, then Si2Cl6 at 100 Pa for 10 s, then H2 at 100 Pa for 10 s, each followed by 5 s in vacuum. Single NiCl2 units are in equilibrium with larger molecules, which are taken to land as such units with no barrier.", "method": {"slab": "The slab was cut from the crystal at rev-vdW-DF2's lattice (a = 5.156, b = 3.364, c = 5.600 Å), and is 6.7 Å thick, with its lowest 40% of atoms held and Ni and Si outermost. In rev-vdW-DF2 its surface energy is 16% above that of the lowest face that was tried, (111), at chemical potentials midway between those of the film's equilibria with its two neighbouring solids.", "dft": "Plane-wave PAW DFT in our DFT code. Each adsorbed fragment and each step was calculated alone on a slab about 11 to 14 Å wide. Learned potentials proposed poses and paths, and rev-vdW-DF2 gave the structures and the adsorbates' harmonic vibrations. r²SCAN+rVV10, optB88-vdW and RPBE are single points on those. optB88-vdW is close kin to rev-vdW-DF2, so their agreement shows little. RPBE has no dispersion, and can leave a molecule unbound on those structures, which acts as a false barrier to its landing, so its kinetics means little for bulky precursors.", "network": "The steps were listed by rule: the loss of each ligand, the scissions of small fragments, chosen transfers of H and of ligands, and the ways to volatile products. A step outside that list may be faster. A metal complex or silane that any of our cycles doses is taken only in the pose in which it lands, even where a step makes it on the face. Some have a form that is lower by 0.2 to about 2 eV, so such a step can be far too slow.", "rates": "Harmonic transition-state theory, on the adsorbates' own modes less a saddle's lowest, with those under 50 cm⁻¹ raised to that, and ideal gases with their full entropy. There's no tunnelling, and equivalent paths count once. Diffusion and a molecule's landing in its adsorbed state are assumed to have no barrier. An atom joins or leaves a solid, with no barrier, as a bare adatom. On a flat face a lone one usually lies well above the solid, so the last ligand may leave more easily at a real step or island. A metal atom can also do so with one of the face's O, as at a kink, and in a further run with one halogen. Either can give etching, which may or may not be real. Where DFT's layers of a compound film's own elements, or of Al or Zn, gather into islands, atoms also pass straight between those and the solids, which can speed etching as well as growth, though a step's values are a lone adatom's. Other atoms first have to leave theirs.", "simulation": "Our own mean-field rate equations, with 15 sites a nm² and nothing fitted to measurements, ran from the clean face for up to 100 cycles. Residues can go on building up for thousands, so even a growth that isn't marked as still changing may later fall, or stop. By-products never return, one with a metal, Si or B but no C or H leaves no faster than its vapour pressure in that functional allows (where it isn't also a reactant, and the calculated solids and 100 Pa of O2 can make it up; RPBE's is often many powers of ten above the others', and can give false etching), and the face keeps its structure. In a cycle, residues stay on top and block the face, and a solid that their chemical potentials favour is only noted. The precursor was also run by itself, on the steps that all its cycles on this face share, and once more with its metal's carbides, nitrides, oxides and phosphides free to grow and one atomic layer of the film within reach. Any carbon of its own can also become graphite, with no barrier, in a third such run, and in no other. In those three its own O, and its N except on a nitride, are crowded as its other fragments are. No other solid has a surface of its own, so the model can miss the growth of an oxide that ends a real window. The cycles ended sooner only where they repeated exactly, or were very slow to integrate. Any others are marked as still changing if their deposit varied by over 5% plus 0.005 atoms a nm² in the last 30, unless they swing. A swing's mean can depend on the time steps. The metal and each calculated compound of the film's two elements can grow, with no barrier to nucleation or to mixing, though a bare metal atom reaches a compound only through its pure solid, and one atomic layer of the earlier film can react in each cycle, or in the whole of a reactant's run by itself. Many windows rest on that depth. Si or B that nothing takes up stays adsorbed, so its dose limits itself by assumption. Bare foreign adatoms that are under 1e-20 a site name no solid, unless the face also holds islands of them, or bare carbon chains.", "crowding": "A fragment's binding weakens as in DFT's layers of it, or of one with the same two or more atoms other than H, and steeply beyond the densest, which a small cell can make too sharp for a large ligand. Any other, and NH3, is raised by the layer's spreading pressure times its van der Waals footprint, and if it's volatile by at most its binding. Any attraction in DFT's layers is left out, unless single atoms gather into islands. A gas with a calculated vapour pressure counts as volatile above 1e-4 Pa, a sharp switch that can itself start or stop the growth. Only this cycle's own layers lend their curves, so another cycle on this face may crowd the same fragment differently. A molecule that may lie on top of the layer takes almost no room, so one that evaporates slowly can pile up past a layer. A metal complex's saddle is raised as its reactants are, and any other by the mean of its two sides. There are no hydrogen bonds between unlike species, so NH3 and H2O are hindered too much. In 5678 of our rev-vdW-DF2 calculations of a fragment or a saddle in a layer of another, made after this rule was chosen, the mean rise was 0.52 eV, and 0.80 eV by this rule, whose mean error was 0.50 eV (77% of the rises' mean size). 40% of those layers were of O, CO, Cl or F, and 75% on pure metals. A full layer can jam, since a step's products need their whole size in it, which can give a false lack of growth. Growth can be very sensitive to those sizes: making one residue 7% smaller cut one cycle's a hundredfold, and giving fragments that differ only in H their own sizes, in place of one, moved some onsets by over 200 K, in several functionals alike. The model also assumes that H crowds only H, that bare metal atoms crowd only each other, that a co-reactant's own O, N, halogen, Si, B, Al or Zn species crowd only each other (but for O beside a halide or oxide precursor), and that all the rest crowd each other. In DFT's layers those groups do crowd each other. The assumption stands in for a real layer's defects and for reactions on top of it, so the groups' amounts can add up to more than a real face holds. One further run has a single group."}, "checks_against_measurements": ["This model missed our pass mark against published processes (70% of each outcome right, and temperatures within 50 K, better than guessing their median and 75% in order). So did an earlier version, whose cases guided its changes. It ran at its own doses, on flat faces, and is fitted to no case, but wasn't built blind to any. Growth counted, self-limited or not, at any temperature that the paper tried, unless one foreign solid stayed favoured. The figures are rev-vdW-DF2's. Its new cases are too few for a pass. Of 6 processes that grew the metal, it grew it in 3, but all of those are just old cases with one more dose. In 6 that grew an oxide or a nitride, it grew no metal, but nothing else either. For 7 precursors, its temperatures of decomposition were a mean 219 K from the published ones (42% of the absolute temperature; +162 K with its sign), or 120 K (23%; +40 K) if their carbon can become graphite, against 85 K for guessing their median. Many of the published ones are only upper bounds, and one is disputed. On the old cases, which are no test of the changes, it grew the metal in 19 of the 24 that did (RPBE in 4, and rev-vdW-DF2 in 2 if every adsorbate crowds every other), and wrongly in 3 of the 11 that didn't. It was off by 78 K (16%; +58 K) in 18 lowest reported temperatures of growth, against 47 K for guessing, and by 267 K (50%; +255 K) in 8 of decomposition, or 126 K (24%; +37 K) with graphite, against 86 K. Temperatures outside 50 to 650 °C count as those ends, and without graphite 9 of the 15 precursors didn't decompose below 650 °C. Most of the processes that grew the metal burn the ligands of Ru, Rh or Ir, and none confirms the model's growth from a chloride, or of a silicide or an aluminide.", "The model also missed our pass mark on published processes for Co, Cu, Ni, Pt, W and four nitrides, with no silicide or aluminide among them. They were listed beforehand, but the model was then changed after runs on closely related cycles, and a few weren't calculated. In rev-vdW-DF2 it grew the metal in 13 of 15 that did (7 if every adsorbate crowds every other, and 4 in RPBE), though two of those were only a Cu precursor's own decomposition. The count stayed at 13 until more of nitrogen's steps were added, which made it 14, but that came after these results had been seen, so the gain is no test. It grew the metal in just 2 of 12 more that had been set aside as poorer tests. It grew a conducting nitride in 2 of 10 that did, and only from 450 °C. Of 28 that gave an oxide, another nitride or nothing, it wrongly grew the conductor in 11 (4 with that crowding), and nothing in 14. With O₂ or O₃ as the only co-reactant, all 12 processes of Co, Cu, Ni and W really gave oxides, but it gave the metal in 7. It was off by a mean 122 K (23% of the absolute temperature; +89 K with its sign) in 11 lowest reported temperatures of growth, most of all on the nitrides, against 79 K for guessing their median. In 11 temperatures of decomposition, many only bounds and none on Cu or Ni, it was off by 264 K (51%; +264 K), or 135 K (26%; +84 K) with graphite, against 66 K. Those figures count as 650 °C the 2 that didn't grow below that, and the 7 that didn't decompose (1 with graphite).", "Against the tabulated enthalpies of 26 whole reactions of 12 precursors (halides, carbonyls and RuO₄), for each molecule of precursor, the mean absolute error was 1.57 eV (47% of the mean size) in rev-vdW-DF2, 1.59 (47%) in r²SCAN+rVV10, 1.94 (57%) in optB88-vdW and 1.76 (52%) in RPBE. Every one was too far uphill in every method, so the methods' spread doesn't show this error. VASP repeated three of them in all but RPBE, and was a further 0.05 to 0.36 eV uphill (2% to 13% of the error). In rev-vdW-DF2, 93 differences between them of over 0.3 eV (5.1 on average) were 15% off, and 95% had the right sign. So rev-vdW-DF2 missed our pass mark (0.5 eV and 15%). For 3 that burn two precursors' ligands, the mean absolute error was 5.53 eV (8.9% of the mean size) in rev-vdW-DF2, 4.46 (7.1%) in r²SCAN+rVV10, 5.67 (9.1%) in optB88-vdW and 4.88 (7.8%) in RPBE. So rev-vdW-DF2 missed our pass mark (the same).", "Against 15 barriers of small molecules on Ru, Rh, Ir and NiAl, derived from measurements (three are those of functionals that match molecular beams, one of them RPBE), the mean absolute error was 0.41 eV (46% of the mean size) in rev-vdW-DF2, 0.50 (55%) in r²SCAN+rVV10, 0.35 (39%) in optB88-vdW and 0.16 (18%) in RPBE. On average rev-vdW-DF2 put the 7 from the gas 0.56 eV (77%) too low, the 5 splittings on the surface 0.29 eV (31%) too low and the 3 recombinations 0.28 eV (22%) too high. In rev-vdW-DF2, 29 differences between them of over 0.2 eV (0.87 on average) were 58% off, and 86% had the right sign. So rev-vdW-DF2 missed our pass mark (0.2 eV and 25%, with differences under 50% off and 85% right in sign). RPBE met it. Trends between faces are barely tested. No measured case had a halogen, a precursor or a large ligand, or was on Mo or a silicide.", "Against 9 binding energies of H, O and small molecules on Ru, Rh and Ir, derived from measurements, the mean absolute error was 0.33 eV (29% of the mean size) in rev-vdW-DF2, 0.49 (43%) in r²SCAN+rVV10, 0.33 (29%) in optB88-vdW and 0.29 (25%) in RPBE. In rev-vdW-DF2, all of them were too strong. RPBE's error is mostly that of NH₃ and two alkanes, which it binds too weakly or not at all. In rev-vdW-DF2, 7 differences between them of over 0.2 eV (0.61 on average) were 25% off, and 100% had the right sign. So rev-vdW-DF2 missed our pass mark (0.2 eV and 25%, with differences under 50% off and 85% right in sign). Trends between faces are barely tested. No measured case had a halogen, a precursor or a large ligand, or was on Mo or a compound."], "this_network": {"fragments": 25, "steps": {"with a saddle": 31, "with no saddle on their lowest proposed path": 1, "with an estimated top": 1, "dropped, since a fragment of theirs falls apart by itself": 1}, "layers": 7}, "how_steps_are_given": "Each functional's list is the reaction energy and the barrier (electronic, in eV), and log10 of the rate constant per second at 200, 300 and 400 °C. All are for the bare face, and count from reactants that lie apart, so crowding changes them. A rate is the constant times each reactant's coverage, and a landing's is for one site at its dose's pressure. The bonds and the prefactor are rev-vdW-DF2's, and the prefactor goes with the electronic barrier at 300 °C. The lists of fastest steps rank only scissions, chosen transfers and desorption, and not additions or most other reverse steps, which may be faster.", "cycle": {"simulation": "rev-vdW-DF2's at 150 °C", "outcome": "self-limited growth, off the film's composition; a dose converts or removes nearly all of the main solid within reach, so the amounts may depend on that assumed depth", "its last cycle's balance for each Ni atom, to two figures, without traces but with side reactions, which an endless supply of gas can make huge": "0.5 [NiCl2]2(g) + 2 Si2Cl6(g) + 0.05 H2(g) → 0.49 Ni2Si(s) + 3.4 SiCl4(g) + 0.061 SiHCl3(g)", "route": "One closed route along that cycle's net flows, for one unit of Ni2Si. Others run beside it, so its net reaction needn't be the balance. On balance this route takes up no H2.", "net": {"reaction": "[NiCl2]2(g) + 4 Si2Cl6(g) → Ni2Si(s) + 7 SiCl4(g)", "electronic energy, and free energy at 200, 300 and 400 °C with each gas at 1 bar, in eV": {"rev-vdW-DF2": [-6.71, -7.35, -7.46, -7.55], "r²SCAN+rVV10": [-6.41, -7.06, -7.16, -7.26], "optB88-vdW": [-6.23, -6.88, -6.98, -7.08], "RPBE": [-6.01, -6.66, -6.76, -6.86]}, "agreement": "The functionals agree on the sign at 300 °C, where they differ by up to 0.70 eV, or 10% of its mean size.", "by_other_methods": {"about": "Enthalpy at 298 K, partly from measurement. The gases and the solid's free atoms are in each method, in Gaussians, with rev-vdW-DF2's vibrations. The atoms condense by their elements' measured enthalpies of sublimation (CRC Handbook, 2000), and a compound forms from its elements in rev-vdW-DF2. It has no spin–orbit coupling, whose lowering of a heavy atom would put deposition further downhill. No rate or simulation uses it. Against the tabulated enthalpies of 12 reductions of gaseous halides and oxides by H₂, the mean absolute error was 0.46 eV (20% of the mean size) in ωB97M-V, 0.55 (23%) in ωB97M(2) and 0.35 (15%) in CCSD(T). So ωB97M-V missed our pass mark (0.5 eV and 15%). On the 26 reactions by which the slabs' methods were checked, the mean absolute error was 0.72 eV (21% of the mean size) in ωB97M-V, 0.85 (25%) in ωB97M(2) and 0.32 (9.4%) in CCSD(T). On the 3 that burn ligands, the mean absolute error was 1.68 eV (2.7% of the mean size) in ωB97M-V, 1.68 (2.7%) in ωB97M(2) and 0.32 (2.1%) in CCSD(T) (on the 1 that gave a value). No scored case had Rh or Ir. The double hybrid ωB97M(2) can break down on Ni and Co complexes: it gives 4.0 eV for Ni(CO)4 → Ni + 4 CO, over twice CCSD(T)'s 1.9. No scored case had Co.", "enthalpy_at_25_°C_eV": {"ωB97M-V": -6.65, "ωB97M(2)": -6.22}}}, "doses": [{"dose": "NiCl2", "sum": "[NiCl2]2(g) → 2 NiCl2*", "steps": [{"step": "[NiCl2]2(g) → 2 NiCl2*", "rev-vdW-DF2": [-6.62, 0.0, 3.5, 2.4, 1.1], "r²SCAN+rVV10": [0.0], "optB88-vdW": [-6.36, 0.0, 3.4, 2.2, 0.9], "RPBE": [-4.71, 0.0, 0.0, -1.1, -2.0]}]}, {"dose": "Si2Cl6", "sum": "2 NiCl2* + 4 Si2Cl6(g) → Ni2Si(s) + 7 SiCl4(g)", "steps": [{"step": "Si2Cl6(g) → Si2Cl6*", "times": "4", "rev-vdW-DF2": [-0.54, 0.0, 4.7, 4.7, 4.5], "r²SCAN+rVV10": [-0.64, 0.0, 4.7, 4.7, 4.6], "optB88-vdW": [-0.71, 0.0, 4.7, 4.7, 4.6], "RPBE": [0.53, 0.53, -5.6, -4.4, -3.5]}, {"step": "Si2Cl6* → 2 SiCl3*", "times": "4", "note": "Its top is the highest of several saddles.", "rev-vdW-DF2": [-1.65, 0.27, 9.5, 10.0, 10.3], "r²SCAN+rVV10": [-1.9, 0.24, 9.8, 10.2, 10.5], "optB88-vdW": [-1.55, 0.35, 8.6, 9.3, 9.7], "RPBE": [-1.12, 0.84, 3.4, 5.0, 6.1], "bonds_at_the_saddle": "Si–Si 2.36 Å", "log10_prefactor": 12.4}, {"step": "SiCl3* → SiCl2* + Cl*", "rev-vdW-DF2": [-0.71, 0.1, 11.0, 11.2, 11.3], "r²SCAN+rVV10": [-0.87, 0.12, 10.9, 11.1, 11.2], "optB88-vdW": [-0.66, 0.17, 10.3, 10.6, 10.8], "RPBE": [-0.67, 0.31, 8.8, 9.4, 9.8], "bonds_at_the_saddle": "Si–Cl 2.67 Å", "log10_prefactor": 12.1}, {"step": "SiCl2* → SiCl* + Cl*", "rev-vdW-DF2": [0.41, 8.3, 9.1, 9.6], "r²SCAN+rVV10": [-0.32, 0.52, 7.1, 8.1, 8.8], "optB88-vdW": [-0.3, 0.41, 8.3, 9.1, 9.6], "RPBE": [-0.4, 0.43, 8.1, 8.9, 9.4], "bonds_at_the_saddle": "Si–Cl 2.30 Å", "log10_prefactor": 12.7}, {"step": "SiCl* → Cl* + Si*", "rev-vdW-DF2": [0.02, 0.48, 7.3, 8.2, 8.8], "r²SCAN+rVV10": [-0.08, 0.54, 6.7, 7.7, 8.4], "optB88-vdW": [0.05, 0.48, 7.3, 8.2, 8.8], "RPBE": [0.17, 0.63, 5.7, 6.9, 7.7], "bonds_at_the_saddle": "Si–Cl 2.17 Å", "log10_prefactor": 12.4}, {"step": "NiCl2* + SiCl3* → NiCl* + SiCl4*", "times": "7", "rev-vdW-DF2": [0.74, 0.74, 5.1, 6.6, 7.6], "r²SCAN+rVV10": [0.83, 0.83, 4.1, 5.7, 6.9], "optB88-vdW": [0.64, 0.64, 6.1, 7.4, 8.3], "RPBE": [0.29, 0.73, 4.5, 5.9, 6.9], "bonds_at_the_saddle": "Ni–Cl 3.87 Å, Cl–Si 2.76 Å", "log10_prefactor": 13.1}, {"step": "SiCl4* → SiCl4(g)", "times": "7", "rev-vdW-DF2": [0.39, 0.39, 12.1, 12.6, 13.0], "r²SCAN+rVV10": [0.46, 0.46, 11.4, 12.1, 12.5], "optB88-vdW": [0.5, 0.5, 10.9, 11.6, 12.1], "RPBE": [-0.28, 0.0, 13.0, 13.1, 13.1], "log10_prefactor": 16.1}, {"step": "NiCl* → Ni* + Cl*", "times": "2", "rev-vdW-DF2": [-0.16, 0.11, 11.3, 11.5, 11.7], "r²SCAN+rVV10": [-0.2, 0.12, 11.2, 11.4, 11.6], "optB88-vdW": [-0.16, 0.14, 11.0, 11.3, 11.4], "RPBE": [-0.18, 0.14, 11.0, 11.2, 11.4], "bonds_at_the_saddle": "Ni–Cl 2.29 Å", "log10_prefactor": 12.5}, {"step": "NiCl* + Cl* → NiCl2*", "times": "5", "rev-vdW-DF2": [0.52, 0.54, 6.5, 7.5, 8.2], "r²SCAN+rVV10": [0.62, 0.67, 5.2, 6.4, 7.3], "optB88-vdW": [0.56, 0.56, 6.4, 7.4, 8.2], "RPBE": [0.51, 0.53, 6.6, 7.6, 8.3], "bonds_at_the_saddle": "Ni–Cl 2.88 Å", "log10_prefactor": 12.3}, {"step": "Ni* → Ni(s)", "times": "2", "reaction_energy_eV": {"rev-vdW-DF2": 0.43, "r²SCAN+rVV10": 0.46, "optB88-vdW": 0.39, "RPBE": 0.47}}, {"step": "1/2 Ni(s) + Si* → 1/2 NiSi2(s)", "times": "4", "reaction_energy_eV": {"rev-vdW-DF2": -0.22, "r²SCAN+rVV10": -0.22, "optB88-vdW": -0.22, "RPBE": -0.21}}, {"step": "3/5 NiSi2(s) → 1/5 Ni3Si(s) + Si*", "times": "10/3", "reaction_energy_eV": {"rev-vdW-DF2": -0.04, "r²SCAN+rVV10": -0.03, "optB88-vdW": -0.02, "RPBE": -0.04}}, {"step": "2 Ni3Si(s) + Si* → 3 Ni2Si(s)", "times": "1/3", "reaction_energy_eV": {"rev-vdW-DF2": -0.95, "r²SCAN+rVV10": -0.95, "optB88-vdW": -0.95, "RPBE": -0.96}}]}]}, "competing_reactions": {"fastest_steps_of_each_reactant_and_ligand": {"NiCl2*": [{"step": "NiCl2* → NiCl* + Cl*", "rev-vdW-DF2": [-0.52, 0.02, 12.1, 12.1, 12.2], "r²SCAN+rVV10": [-0.62, 0.05, 11.7, 11.8, 11.9], "optB88-vdW": [-0.56, 0.0, 12.4, 12.4, 12.4], "RPBE": [-0.51, 0.02, 12.0, 12.1, 12.1], "bonds_at_the_saddle": "Ni–Cl 2.88 Å", "log10_prefactor": 12.3}, {"step": "NiCl2* + Si* → NiCl* + SiCl*", "rev-vdW-DF2": [-0.54, 9.0, 9.6, 10.1], "r²SCAN+rVV10": [-0.54, 0.46, 7.7, 8.6, 9.2], "optB88-vdW": [-0.62, 0.25, 10.0, 10.4, 10.8], "RPBE": [-0.69, 0.33, 9.1, 9.8, 10.2], "bonds_at_the_saddle": "Ni–Cl 2.21 Å, Cl–Si 2.74 Å", "log10_prefactor": 12.6}, {"step": "NiCl2* + SiCl3* → NiCl* + SiCl4*", "values": "as above"}, {"step": "NiCl2* → NiCl2(g)", "rev-vdW-DF2": [3.85, 3.85, -23.1, -16.1, -11.3], "r²SCAN+rVV10": [3.72, 3.72, -21.8, -15.0, -10.3], "optB88-vdW": [3.7, 3.7, -21.6, -14.9, -10.2], "RPBE": [2.68, 2.68, -10.8, -5.9, -2.5], "log10_prefactor": 17.7}], "Si2Cl6*": [{"step": "Si2Cl6* → Si2Cl6(g)", "rev-vdW-DF2": [0.54, 0.54, 11.9, 12.7, 13.1], "r²SCAN+rVV10": [0.64, 0.64, 10.8, 11.8, 12.5], "optB88-vdW": [0.71, 0.71, 10.1, 11.2, 12.0], "RPBE": [-0.53, 0.0, 13.0, 13.1, 13.1], "log10_prefactor": 17.5}, {"step": "Si2Cl6* → 2 SiCl3*", "values": "as above"}, {"step": "Si2Cl6* → SiCl2SiCl3* + Cl*", "note": "Its top is the highest of several saddles.", "rev-vdW-DF2": [-1.47, 0.27, 9.5, 10.0, 10.3], "r²SCAN+rVV10": [-1.72, 0.25, 9.7, 10.2, 10.5], "optB88-vdW": [-1.34, 0.35, 8.6, 9.3, 9.7], "RPBE": [-0.75, 0.83, 3.5, 5.1, 6.1], "bonds_at_the_saddle": "Si–Cl 2.12 Å", "log10_prefactor": 12.4}], "H2*": [{"step": "H2* → H2(g)", "rev-vdW-DF2": [0.1, 0.1, 13.0, 13.1, 13.1], "r²SCAN+rVV10": [0.2, 0.2, 13.0, 13.1, 13.1], "optB88-vdW": [0.05, 0.05, 13.0, 13.1, 13.1], "RPBE": [-0.11, 0.0, 13.0, 13.1, 13.1], "log10_prefactor": 13.9}, {"step": "H2* → 2 H*", "rev-vdW-DF2": [-0.8, 0.35, 9.9, 10.4, 10.8], "r²SCAN+rVV10": [-1.01, 0.33, 10.0, 10.5, 10.8], "optB88-vdW": [-0.84, 0.4, 9.4, 10.0, 10.4], "RPBE": [-0.77, 0.39, 9.4, 10.0, 10.4], "bonds_at_the_saddle": "H–H 1.38 Å", "log10_prefactor": 13.5}, {"step": "H2* + Cl* → HCl* + H*", "rev-vdW-DF2": [0.75, 0.85, 3.7, 5.1, 6.2], "r²SCAN+rVV10": [0.81, 0.89, 3.3, 4.8, 5.9], "optB88-vdW": [0.73, 0.87, 3.5, 5.0, 6.0], "RPBE": [0.67, 0.83, 3.9, 5.3, 6.3], "bonds_at_the_saddle": "H–H 1.16 Å, H–Cl 1.44 Å", "log10_prefactor": 12.6}]}, "the_precursor_alone": {"about": "One dose and purge of the precursor on the clean face at 400 °C, in rev-vdW-DF2's simulation.", "gases_given_off_less_taken_up_per_nm2": {"NiCl2(g)": -33, "Cl2(g)": 16, "SiCl4(g)": 7.5, "[NiCl2]2(g)": -0.13, "SiCl2(g)": 0.014}, "left_on_each_nm2": {"Ni*": 7.0, "Cl*": 0.9, "NiCl2*": 0.52}, "doubt": "For its gases to leave at 400 °C, the model's crowding has to weaken their binding: Cl2's by at least 2.2 eV. On a real face they may stay, or react in another way.", "one_of_its_routes": "NiCl2(g) → Ni(s) + Cl2(g)", "steps": [{"step": "NiCl2(g) → NiCl2*", "rev-vdW-DF2": [-3.85, 0.0, 3.4, 3.8, 3.8], "r²SCAN+rVV10": [-3.72, 0.0, 3.2, 3.8, 3.8], "optB88-vdW": [-3.7, 0.0, 3.5, 3.8, 3.8], "RPBE": [-2.68, 0.0, 3.9, 3.8, 3.8]}, {"step": "NiCl2* → NiCl* + Cl*", "values": "as above"}, {"step": "NiCl* → Ni* + Cl*", "values": "as above"}, {"step": "2 Cl* → Cl2(g)", "note": "No minimum was found for Cl2*, whose pieces stand for it.", "rev-vdW-DF2": [4.39, 4.39, -31.0, -23.0, -17.4], "r²SCAN+rVV10": [4.93, 4.93, -36.7, -27.7, -21.4], "optB88-vdW": [4.44, 4.44, -31.5, -23.4, -17.7], "RPBE": [3.76, 3.76, -24.2, -17.4, -12.6], "log10_prefactor": 15.7}, {"step": "Ni* → Ni(s)", "values": "as above"}]}, "by_thermodynamics": {"about": "Each reactant's most favourable overall reaction by itself or with the film, whatever its rate, among the calculated solids and this network's gases, by rev-vdW-DF2's free energy at 300 °C.", "NiCl2": {"reaction": "2 NiSi(s) + NiCl2(g) → 3/2 Ni2Si(s) + 1/2 SiCl4(g)", "electronic energy, and free energy at 200, 300 and 400 °C with each gas at 1 bar, in eV": {"rev-vdW-DF2": [-3.32, -2.82, -2.72, -2.62], "r²SCAN+rVV10": [-3.12, -2.62, -2.52, -2.42], "optB88-vdW": [-3.21, -2.71, -2.61, -2.51], "RPBE": [-2.79, -2.29, -2.2, -2.1]}, "agreement": "The functionals agree on the sign at 300 °C, where they differ by up to 0.52 eV, or 21% of its mean size."}, "Si2Cl6": {"reaction": "1/2 NiSi(s) + Si2Cl6(g) → 1/2 NiSi2(s) + 3/2 SiCl4(g)", "electronic energy, and free energy at 200, 300 and 400 °C with each gas at 1 bar, in eV": {"rev-vdW-DF2": [-0.1, -0.37, -0.42, -0.46], "r²SCAN+rVV10": [-0.21, -0.48, -0.53, -0.57], "optB88-vdW": [-0.01, -0.28, -0.33, -0.38], "RPBE": [-0.12, -0.39, -0.44, -0.49]}, "agreement": "The functionals agree on the sign at 300 °C, where they differ by up to 0.20 eV, or 47% of its mean size."}, "H2": "none"}, "decomposition_in_the_gas": {"method": "Single points in Gaussian bases in our DFT code, on PBE0-D3(BJ) structures, for the single steps that a search with the learned potential OrbMol-v2 found likeliest. Saddles have transition-state theory's rates, and bonds that break without one a ceiling, from rejoining at every collision. The rates are for 10 Pa of the vapour in 100 Pa of N2, and are forward ones alone, so less is lost where the products rejoin. Surfaces, chains and routes of several steps aren't counted, and can be far faster. Against 5 measured rates of silanes' and aluminium alkyls' eliminations at high pressure, the rates were off by a mean factor of 18.1 in ωB97M-V, 19.8 in PBE0-D3(BJ) and 86.0 in r²SCAN-D4. As free-energy barriers, in ωB97M-V, 8 differences between them of over 0.2 eV (0.68 on average) were 29% off, and 100% had the right sign. So ωB97M-V missed our pass mark (tenfold, with differences under 50% off and 85% right in sign). No transition metal's rate was checked, nor the slowing at low pressure. These rates aren't in the simulation.", "NiCl2": {"fastest_at_400_°C": "NiCl2 → NiCl + Cl", "doubts": ["These are the rates of the route through single NiCl2 alone, and neither the vapour's rate nor a ceiling on it: at 300 °C it's mostly oligomers, which may decompose far faster by themselves."], "log10 of the calculated channels' forward rate per second at 200, 300 and 400 °C": {"ωB97M-V": [-29.8, -21.9, -16.8], "PBE0-D3(BJ)": [-31.4, -23.2, -17.9], "r²SCAN-D4": [-35.1, -26.2, -20.6], "ωB97M(2)": [-28.6, -20.9, -16.0], "CCSD(T)": [-32.5, -24.1, -18.7]}, "notes_on_the_results": {"doubts": ["The splitting of Ni2Cl4 isn't counted as decomposition. In ωB97M-V, under 0.1% of the formula units in 10 Pa are single NiCl2 at 100 °C, and 96.7% at 400 °C. The total lacks their reactions with each other, and the oligomers' own channels."]}}, "Si2Cl6": {"fastest_at_400_°C": "Si2Cl6 → SiCl4 + SiCl2", "log10 of the calculated channels' forward rate per second at 200, 300 and 400 °C": {"ωB97M-V": [-7.2, -3.5, -1.0], "PBE0-D3(BJ)": [-7.7, -3.9, -1.3], "r²SCAN-D4": [-7.7, -4.0, -1.3], "ωB97M(2)": [-8.3, -4.4, -1.7], "CCSD(T)": [-8.8, -4.8, -2.1]}}, "H2": {"fastest_at_400_°C": "H2 → 2 H", "log10 of a ceiling on the calculated channels' forward rate per second at 200, 300 and 400 °C": {"ωB97M-V": [-39.8, -31.6, -25.8], "PBE0-D3(BJ)": [-38.0, -30.1, -24.5], "r²SCAN-D4": [-39.4, -31.3, -25.6], "ωB97M(2)": [-39.8, -31.6, -25.8], "CCSD(T)": [-40.2, -31.9, -26.1]}}}}, "simulated_growth": {"about": "Simulated every 25 °C. Growth is the metal's atoms a nm² in the last cycle, and counts from 0.15. It's unlimited, as in chemical vapour deposition, if it's over 30 or if a dose of the precursor by itself still deposits over a quarter as much after 200 to 1,900 s of it, on the shared steps, which lack any traps or routes that this cycle's add. That deposit may then still be changing, by tenfold or more. What one reactant deposits otherwise is named at about that share, and etching is a net loss of the metal. Such rates assume an endless supply of gas. Self-limited growth needn't be saturated, since the cycle may clear the residues that stop a reactant by itself. A window is where growth is self-limited, the metal's share of the deposit is within 9 at.% of the film's, the precursor doesn't go on depositing with its residues, and no foreign solid is named. One is named only if it's favoured at the end of every dose (in unlimited growth, of the precursor's), among the elements and the incomplete set of compounds, nearly all binary, that were calculated. The face also has to hold over one atom a nm² of each of its foreign elements, even if only in whole ligands, so a solid may be favoured within a window too. Of several, the one that gains most for each of its atoms is named, though another may be more stable. All four functionals put every checked deposition from a halide, a carbonyl or RuO4 too far uphill, by about half of its enthalpy's mean size, so a lack of growth, or etching, may be false even where they agree.", "doubt": "For this halide the functionals may err downhill. rev-vdW-DF2's enthalpy of NiCl2(g) → Ni(s) + Cl2(g) at 25 °C is 0.29 eV, 63% under CCSD(T)'s 0.78 (which uses the metal's measured sublimation), and optB88-vdW's is near it. So their growth, above all by the precursor alone, may be false or begin too cold. Any metal from the precursor by itself grows at this compound face's rates, though it would soon cover the face, so such growth may be false. In rev-vdW-DF2 NiCl2's dose is over 10,000 times its vapour pressure at 50 to 275 °C, so it would probably just condense there. The model doesn't let it, so any growth there may be false. In rev-vdW-DF2 at 75 to 400 °C a dose converts or removes nearly all of the main solid in the one layer within reach, so with a deeper reach it might go on. Near or below the simulated amounts of Ni*, DFT's layers rebuild the face or react, so their saturation is unsure, and a real face may go on reacting.", "rev-vdW-DF2": {"outcomes": {"50 °C": "self-limited growth, off the film's composition", "75 to 250 °C": "self-limited growth, off the film's composition; a dose converts or removes nearly all of the main solid within reach, so the amounts may depend on that assumed depth", "275 to 300 °C": "unlimited growth, off the film's composition, with solid NiCl2 favoured; a dose converts or removes nearly all of the main solid within reach, so the amounts may depend on that assumed depth", "325 to 650 °C": "unlimited growth, off the film's composition; a dose converts or removes nearly all of the main solid within reach, so the amounts may depend on that assumed depth"}, "°C": [100, 150, 200, 250, 300, 350, 400], "Ni in a cycle": [9.5, 8.7, 10, 14, 24, 33, 38], "Si in a cycle": [4.8, 4.3, 5.2, 7.0, 12, 17, 20], "Ni from the precursor alone": [0.006, 0.089, 0.76, 3.0, 6.7, 11, 16]}, "r²SCAN+rVV10": {"outcomes": {"50 to 125 °C": "self-limited growth, off the film's composition", "150 to 650 °C": "self-limited growth, off the film's composition; a dose converts or removes nearly all of the main solid within reach, so the amounts may depend on that assumed depth"}, "°C": [100, 150, 200, 250, 300, 350, 400], "Ni in a cycle": [5.8, 4.1, 7.5, 8.3, 16, 17, 19], "Si in a cycle": [0.011, 1.9, 3.7, 4.2, 7.9, 8.5, 10], "Ni from the precursor alone": [0, 0, 0.024, 0, 0, 0, 0]}, "optB88-vdW": {"outcomes": {"50 °C": "self-limited growth, off the film's composition", "75 to 500 °C": "self-limited growth, off the film's composition; a dose converts or removes nearly all of the main solid within reach, so the amounts may depend on that assumed depth", "525 to 650 °C": "unlimited growth, off the film's composition; a dose converts or removes nearly all of the main solid within reach, so the amounts may depend on that assumed depth"}, "°C": [100, 150, 200, 250, 300, 350, 400], "Ni in a cycle": [8.6, 9.3, 9.9, 16, 20, 21, 22], "Si in a cycle": [4.3, 4.6, 4.9, 7.9, 10, 12, 13], "Ni from the precursor alone": [0, 0.016, 0.068, 0.3, 0.74, 2.3]}, "RPBE": {"outcomes": {"50 to 75 °C": "no growth of NiSi", "100 to 150 °C": "self-limited growth, off the film's composition", "175 to 275 °C": "no growth of NiSi", "300 to 625 °C": "self-limited growth, off the film's composition", "650 °C": "unlimited growth, off the film's composition"}, "°C": [100, 150, 200, 250, 300, 350, 400], "Ni in a cycle": [0.22, 0.32, 0.031, 0.044, 0.23, 1.1, 2.1], "Si in a cycle": [0, 0, 0, -0.0098, 0, 0, 0], "Ni from the precursor alone": [-0.0098, -0.24, 0, 0, 0, 0, 0], "still_changing_in_the_last_cycle": "275 °C", "earlier_cycles_that_did_grow_where_the_last_doesn't,_if_ten_or_more": {"275 °C": 18}, "at_75_°C_where_the_cycles_give_no_growth": {"left_on_each_nm2": {"Ni*": 7.0, "NiCl*": 4.6, "H*": 2.5, "NiCl2*": 0.24}, "most_limiting_step": "NiCl2* + H* → NiCl* + HCl*, in the dose and purge of NiCl2. Its barrier on the bare face is 1.11 eV. Made ten times faster both ways, it raises the growth a few cycles later from 0.076 to 0.13, the most of 5 tried that pile up no residue. Over the last 20 of 200 more cycles the mean growth is 0.12 with that haste, and 0.076 without."}}, "rev-vdW-DF2, if every adsorbate crowds every other": {"50 to 150 °C": "no growth of NiSi, with solid NiCl2 favoured", "175 to 300 °C": "unlimited growth, off the film's composition, with solid NiCl2 favoured", "325 to 650 °C": "unlimited growth, off the film's composition"}, "rev-vdW-DF2, if a metal atom can join or leave the film with one halogen, as at a kink": {"50 °C": "self-limited growth, off the film's composition", "75 to 250 °C": "self-limited growth, off the film's composition; a dose converts or removes nearly all of the main solid within reach, so the amounts may depend on that assumed depth", "275 to 300 °C": "unlimited growth, off the film's composition, with solid NiCl2 favoured; a dose converts or removes nearly all of the main solid within reach, so the amounts may depend on that assumed depth", "325 to 650 °C": "unlimited growth, off the film's composition; a dose converts or removes nearly all of the main solid within reach, so the amounts may depend on that assumed depth"}}, "one_simulated_cycle": {"about": "Cycle 4 of rev-vdW-DF2's simulation at 150 °C, on each nm². Only the largest amounts are given.", "doses": [{"dose": "NiCl2", "gases_given_off_less_taken_up": {"SiCl4(g)": 4.7, "[NiCl2]2(g)": -4.4, "Cl2(g)": 0.37, "HCl(g)": 0.31, "SiHCl3(g)": 0.3, "NiCl2(g)": 0.041}, "left_after_its_purge": {"Ni*": 7.0, "NiCl2*": 3.1, "Cl*": 2.6}, "change_in_solids": {"Ni2Si(s)": -5.0, "Ni3Si(s)": 3.5, "Ni31Si12(s)": 0.052, "Ni(s)": 0.041}}, {"dose": "Si2Cl6", "gases_given_off_less_taken_up": {"SiCl4(g)": 24, "Si2Cl6(g)": -17}, "left_after_its_purge": {"Cl*": 5.5, "SiCl2*": 3.2, "NiCl*": 0.071}, "change_in_solids": {"Ni2Si(s)": 9.2, "Ni3Si(s)": -3.5, "Ni31Si12(s)": -0.048, "Ni(s)": -0.041}}, {"dose": "H2", "gases_given_off_less_taken_up": {"H2(g)": -0.43, "SiHCl3(g)": 0.22, "SiCl4(g)": 0.14, "HCl(g)": 0.022}, "left_after_its_purge": {"Cl*": 5.4, "SiCl2*": 2.5, "SiCl*": 1.7, "H*": 0.62, "NiCl*": 0.055}, "change_in_solids": {"Ni2Si(s)": 0.037}}]}, "simulated_window_up_to_400_°C": {"rev-vdW-DF2": "none", "r²SCAN+rVV10": "none", "optB88-vdW": "none", "RPBE": "none", "agreement": "No functional has one.", "rev-vdW-DF2, if every adsorbate crowds every other": "none", "rev-vdW-DF2, if a metal atom can join or leave the film with one halogen, as at a kink": "none", "self-limited growth, without the window's other conditions": {"rev-vdW-DF2": "50 to 250 °C", "r²SCAN+rVV10": "50 to 400 °C", "optB88-vdW": "50 to 400 °C", "RPBE": "100 to 150 and 300 to 400 °C"}}}